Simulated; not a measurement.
{"reaction": "[TaO(OH)₃(H₂O)₂] + C₄H₇NO₄ ⇌ [Ta(C₄H₅NO₄)(OH)₃] + 3 H₂O", "what": "Exchange of hydroxide, oxide or water for C₄H₇NO₄, to give Ta(V) with 1 × iminodiacetate, at a net charge of 0", "ligand": {"name": "iminodiacetate", "as_a_neutral_molecule": "C₄H₇NO₄", "SMILES_without_its_movable_protons,_and_with_its_donors_numbered": "[NH:1](CC([O-:4])=[O:5])CC([O-:2])=[O:3]"}, "about": "An equilibrium in water at 25 °C and infinite dilution, of the sort that decides what wet etches, cleans and polishes dissolve and keep in solution. A complex here has one central atom, and is given in its lowest form found, with whatever number of bound waters that has. Ions and ligands are crossed to fill series, so many of these species would really precipitate, polymerise or react further, or form too slowly to be seen, and none of that is considered.", "series": ["Exchange of hydroxide, oxide or water for C₄H₇NO₄, to give M(V) with 1 × iminodiacetate, at a net charge of 0", "Exchange of hydroxide, oxide or water for L, with a charge of 0, to give Ta(V) with 1 × L, at a net charge of 0", "Exchange of hydroxide, oxide or water for C₄H₇NO₄, to give Ta(V) with n × iminodiacetate, at a net charge of 0", "Exchange of hydroxide, oxide or water for C₄H₇NO₄, to give Ta(V) with 1 × iminodiacetate, at a net charge of q"], "method": {"solvent": "There are two models of the water, both inside a continuum. The fuller one gives each solute 12 explicit outer waters, beyond any that are bound to its centre. The other has no outer waters. The continuum has no hydrogen bonds, and hydrates small or highly charged ions too weakly, so without outer waters a reaction that neutralises charge is often too favourable by many powers of ten.", "structures": "The learned potential OrbMol-v2, with a cheap continuum and corrections from DFT, searched the number of bound waters, the donors, the protons' places, the shape and the conformation. The lowest forms were then relaxed in B3LYP-D4 by PySCF, in C-PCM water with SMD's radii, with def2-SVP on H to F, def2-TZVP on heavier atoms (less the main groups' f functions), and diffuse functions on N, chalcogens and halogens. They were ranked by their free energy in ωB97M-V, the main method, less 8 kJ/mol for each bound water, which is our estimate of its gain from outer waters. The lowest was given outer waters, as were any close second and any likely form with one or two more bound waters, which may last only among outer ones. The lowest of those was then taken, by that method and the potential's vibrations, or by DFT's own where those were in doubt. It's used in every method. The model with no outer waters uses the form from which that cluster was begun, which needn't be its own lowest. Except under its clusters, a species is described below as it is with no outer waters.", "outer_waters": "The learned potential searched about 250 arrangements of the outer waters on that form, and B3LYP-D4 relaxed the whole of the likeliest cluster in which the solute keeps its protons and ligands. Its vibrations are from one-sided differences of DFT's forces, less the potential's estimate of their anharmonic error. A solute X has the chemical potential of X(H₂O)₁₂, less that of (H₂O)₁₂ at a twelfth of the liquid's concentration. One minimum so stands for the liquid's many arrangements. Bound waters may come off as it relaxes, which leaves more than 12 outer ones, and those further ones are subtracted at water's own chemical potential. The solute's conformation isn't searched again among the waters, so it may keep an inner hydrogen bond that they would really open. A free ligand, or an ion with only water's ligands, usually has the mean of two or three independent searches. Any CCSD(T) value with outer waters is ωB97M-V's, plus what CCSD(T) changes in the reaction without them, in which each proton is for this counted as H₃O⁺ less H₂O. There is none if a species has another form among the waters.", "free_energies": "All methods share the terms for nuclear motion: a rigid rotor with B3LYP-D4's unscaled harmonic vibrations, from differences of its forces, with Grimme's free-rotor entropy for modes under about 100 cm⁻¹. Small imaginary wavenumbers, which waters' nearly free turns often give, count as real. The terms include the spin's multiplicity and the symmetry number, which for a complex and its clusters is that of its donors on the nearest ideal polyhedron, halved if it's chiral and its ligand isn't. A linear complex has the whole molecule's, if that is larger. Other forms, conformers and orbital degeneracy aren't counted. Solutes are at 1 mol/L, and water is the pure liquid.", "stand_ins": "So it searched again, with a closed-shell element standing in for the centre, for the outer waters of [TaO(OH)₃(H₂O)₂], and for the outer waters of [Ta(C₄H₅NO₄)(OH)₃]. DFT relaxed both results with the real element, and the second was taken if it was clearly lower or a new form.", "energies": "Final energies are single points by PySCF, in the def2-TZVPD basis with density fitting, in SMD's continuum of water at 25 °C, with SMD18's radii for Br and I and at least 2 Å for each metal. Elements past Kr have def2's scalar-relativistic core potentials, and there is no other relativity, no spin–orbit coupling and no counterpoise correction. The second continuum is C-PCM, with 1.2 times the van der Waals radii (1.32 Å for H, and at least 2.4 Å for metals) and no surface tensions. The values in a vacuum are on the same structures. There most ions with two or more negative charges don't bind their last electrons, which only the basis holds in. CCSD(T) is a composite estimate of its basis limit in a vacuum, with ωB97M-V's solvation energy added: Hartree–Fock in quadruple zeta, MP2's correlation extrapolated from triple and quadruple zeta (both by PySCF), and Psi4's DLPNO-CCSD(T) less its local MP2 in triple zeta, with its normal cut-offs, but for a tight one on pairs and looser ones on triples. The bases are jun-cc-pV(n+d)Z for H, B to F and Al to Cl, cc-pwCVnZ for the d block, and aug-cc-pwCVnZ less its highest diffuse shell for the heavier p block, with core potentials from Cu on. The d block's outer cores and the heavier p block's d shells are correlated, and other cores are frozen. On 14 small reactions of ours, the local approximation was 0.014 eV (0.6% of their mean size) from canonical CCSD(T) on average, and at most 0.04 eV (3%), and bound every complex a little too weakly. The local approximation can err more for a metal's oxo ions than for other species. On seven such reactions it was within 0.04 eV of canonical CCSD(T) for four, and off by 1.0, 2.2 and 2.3 powers of ten for the rest, the last being for HMnO₄'s pKa with no outer waters, which it puts at −2.0 against the canonical −4.3 (about 50% off).", "water": "With outer waters, a water molecule's chemical potential is the step from (H₂O)₁₂ to (H₂O)₁₃, by the means of about 16 searches of each. Without them, it's that of one molecule in the continuum, at 55.34 mol/L.", "properties": "Charges, spins and Wiberg's bond orders are of ωB97M-V's orbitals in SMD, in intrinsic atomic orbitals that are built on the free atoms' Hartree–Fock orbitals. The frontier levels are that calculation's too, where the lowest empty one is often a diffuse state, and the dipole is about the centre of mass.", "tests": "Of 464 species that were searched again with twice the starts, 13 came out over 14 kJ/mol lower with outer waters, which is 2.5 powers of ten in a constant, and 13 as much higher. The largest fall was 25 kJ/mol. Of 925 searches of outer waters on ions that had several, 1 ended over 25 kJ/mol above their middle one, or the lower of two. Such a stray is left out, but wouldn't be noticed in a complex with a ligand, which nearly always has only one. In 189 reactions with no outer waters, ωB97M-V/def2-QZVPPD was 2.9 kJ/mol from the main method on average (4.2% of their free energies' mean size). In 189 reactions with no outer waters, ωB97M-V by Psi4 was 0.9 kJ/mol from the main method on average (1.3% of their free energies' mean size).", "runs": "The runs below include those on rival forms, whose warnings needn't apply to the forms that are used."}, "results": [{"model": "with 12 outer waters", "equation": "[TaO(OH)₃(H₂O)₂] + C₄H₇NO₄ ⇌ [Ta(C₄H₅NO₄)(OH)₃] + 3 H₂O", "known_error": "We found too few measured constants of this sort to check it. As a rough guide, this is the check of our binding constants. Against 553 binding constants that were measured, or follow from measured constants, ωB97M-V's values with 12 outer waters were 2.5 powers of ten off on average (50% of their mean size), with a mean error of +1.8.", "scatter": "Independent searches of one solute's outer waters scatter by about 6 kJ/mol, which here is a standard deviation of about 1.4 in the value.", "log₁₀ K of exchange": {"ωB97M-V": 5.1, "PBE0-D3(BJ)": 7.4, "r²SCAN-D4": 4.3}}, {"model": "with no outer waters", "equation": "[TaO(OH)₃(H₂O)₂] + C₄H₇NO₄ ⇌ [Ta(C₄H₅NO₄)(OH)₃] + 3 H₂O", "known_error": "We found too few measured constants of this sort to check it. As a rough guide, this is the check of our binding constants. Against 553 binding constants that were measured, or follow from measured constants, ωB97M-V's values with no outer waters were 9.3 powers of ten off on average (185% of their mean size), with a mean error of +9.3.", "log₁₀ K of exchange": {"ωB97M-V": 14.1, "PBE0-D3(BJ)": 14.4, "r²SCAN-D4": 12.6, "LC-ωPBE-D3(BJ)": 15.9}, "in_another_continuum": {"ωB97M-V in C-PCM": 17.9}}], "free_energy's_parts_kJ_per_mol": {"ωB97M-V energy in a vacuum": -209.6, "ωB97M-V SMD solvation": 173.3, "B3LYP-D4 nuclear motion, with spin and symmetry": -44.2, "total with no outer waters": -80.5, "ωB97M-V change to the model with outer waters": 51.1, "total with 12 outer waters": -29.4}, "species": [{"species": "[TaO(OH)₃(H₂O)₂]", "spin": "singlet", "coordination_number": 6, "shape": "distorted octahedral", "opposite_each_other": ["H₂O and O", "H₂O and OH", "OH and OH"], "bonds_to_the_centre": [{"donor": "O", "B3LYP-D4_lengths_Å": [1.771], "ωB97M-V_bond_orders": [1.7]}, {"donor": "OH", "B3LYP-D4_lengths_Å": [1.96, 1.98, 1.981], "ωB97M-V_bond_orders": [0.83, 0.78, 0.77]}, {"donor": "H₂O", "B3LYP-D4_lengths_Å": [2.268, 2.445], "ωB97M-V_bond_orders": [0.3, 0.19]}], "ωB97M-V_charges_e": {"Ta": 1.89, "OH, on average": -0.46, "H₂O, on average": 0.16, "O": -0.81}, "most_positive_proton": {"on": "O", "ωB97M-V_charge_e": 0.441, "B3LYP-D4_bond_length_Å": 0.971}, "ωB97M-V_levels_eV": {"highest filled": -10.552, "lowest empty": 0.612}, "ωB97M-V_dipole_D": 18.75, "ωB97M-V_SMD_solvation_energy_kJ_per_mol": -246.6, "CCSD_T1_diagnostic": 0.0189, "B3LYP-D4_zero_point_energy_kJ_per_mol": 237.2, "symmetry_number": 1, "searched": {"relaxations by the learned potential": 264, "constitutions ranked by DFT": 14, "forms that DFT began to relax": 7}, "other_forms": [{"form": "[Ta(OH)₅(H₂O)]", "spin": "singlet", "shape": "octahedral", "donors": {"OH": 5, "H₂O": 1}, "free_energy_above_it_with_no_outer_waters_kJ_per_mol": {"ωB97M-V": -6.3, "PBE0-D3(BJ)": -4.6, "r²SCAN-D4": -7.1, "LC-ωPBE-D3(BJ)": -8.1}}, {"form": "[Ta(OH)₅]", "spin": "singlet", "shape": "trigonal bipyramidal", "donors": {"OH": 5}, "free_energy_above_it_with_no_outer_waters_kJ_per_mol": {"ωB97M-V": 4.1, "PBE0-D3(BJ)": -0.4, "r²SCAN-D4": 3.8, "LC-ωPBE-D3(BJ)": -0.5}}], "forms_compared_with_outer_waters": {"about": "Each is from its own search, and as DFT left it. Their free energies are by ωB97M-V and the learned potential's vibrations, and are unsure by about 10 kJ/mol. ", "forms": [{"form": "[TaO(OH)₃(H₂O)₂]", "spin": "singlet", "shape": "octahedral", "donors": {"OH": 3, "H₂O": 2, "O": 1}, "free_energy_kJ_per_mol": 0}, {"form": "[Ta(OH)₅(H₂O)]", "spin": "singlet", "shape": "octahedral", "donors": {"OH": 5, "H₂O": 1}, "free_energy_kJ_per_mol": 1}]}, "its_clusters_with_outer_waters": [{"hydrogen_bonds_given_to_the_outer_waters": 6, "hydrogen_bonds_taken_from_them": 4, "ωB97M-V_charge_on_them_e": 0.1, "B3LYP-D4_bonds_to_the_centre_Å": {"O": [1.796], "OH": [1.96, 1.962, 2.007], "H₂O": [2.196, 2.381]}, "ωB97M-V_chemical_potential_less_that_with_no_outer_waters_kJ_per_mol": -24.8}, {"hydrogen_bonds_given_to_the_outer_waters": 7, "hydrogen_bonds_taken_from_them": 6, "ωB97M-V_charge_on_them_e": 0.1, "B3LYP-D4_bonds_to_the_centre_Å": {"O": [1.787], "OH": [1.928, 1.988, 2.009], "H₂O": [2.242, 2.423]}, "ωB97M-V_chemical_potential_less_that_with_no_outer_waters_kJ_per_mol": -14.5}]}, {"species": "C₄H₇NO₄", "spin": "singlet", "the_ligands'_movable_protons_are_on": {"amine N": 1, "carboxyl O": 1}, "most_positive_proton": {"on": "O", "ωB97M-V_charge_e": 0.438, "B3LYP-D4_bond_length_Å": 0.977}, "ωB97M-V_most_negative_donor's_charge_e": -0.74, "ωB97M-V_levels_eV": {"highest filled": -10.033, "lowest empty": 0.882}, "ωB97M-V_dipole_D": 14.89, "ωB97M-V_SMD_solvation_energy_kJ_per_mol": -180.3, "CCSD_T1_diagnostic": 0.0157, "B3LYP-D4_zero_point_energy_kJ_per_mol": 326.2, "symmetry_number": 1, "searched": {"relaxations by the learned potential": 440, "constitutions ranked by DFT": 4, "forms that DFT began to relax": 13}, "its_clusters_with_outer_waters": [{"hydrogen_bonds_given_to_the_outer_waters": 3, "hydrogen_bonds_taken_from_them": 6, "ωB97M-V_charge_on_them_e": -0.02, "ωB97M-V_chemical_potential_less_that_with_no_outer_waters_kJ_per_mol": -15.5}, {"hydrogen_bonds_given_to_the_outer_waters": 3, "hydrogen_bonds_taken_from_them": 6, "ωB97M-V_charge_on_them_e": -0.07, "ωB97M-V_chemical_potential_less_that_with_no_outer_waters_kJ_per_mol": -14.1}, {"hydrogen_bonds_given_to_the_outer_waters": 3, "hydrogen_bonds_taken_from_them": 6, "ωB97M-V_charge_on_them_e": -0.05, "ωB97M-V_chemical_potential_less_that_with_no_outer_waters_kJ_per_mol": -10.0}]}, {"species": "[Ta(C₄H₅NO₄)(OH)₃]", "spin": "singlet", "coordination_number": 6, "shape": "distorted octahedral", "opposite_each_other": ["OH and amine N of C₄H₅NO₄", "OH and carboxyl O of C₄H₅NO₄", "OH and carboxyl O of C₄H₅NO₄"], "bonds_to_the_centre": [{"donor": "carboxyl O of C₄H₅NO₄", "B3LYP-D4_lengths_Å": [2.067, 2.085], "ωB97M-V_bond_orders": [0.55, 0.52]}, {"donor": "amine N of C₄H₅NO₄", "B3LYP-D4_lengths_Å": [2.346], "ωB97M-V_bond_orders": [0.35]}, {"donor": "OH", "B3LYP-D4_lengths_Å": [1.895, 1.904, 1.921], "ωB97M-V_bond_orders": [1.02, 1.0, 0.95]}], "ωB97M-V_charges_e": {"Ta": 1.99, "C₄H₅NO₄": -0.99, "OH, on average": -0.33}, "most_positive_proton": {"on": "O", "ωB97M-V_charge_e": 0.43, "B3LYP-D4_bond_length_Å": 0.968}, "ωB97M-V_levels_eV": {"highest filled": -10.513, "lowest empty": 0.636}, "ωB97M-V_dipole_D": 11.28, "ωB97M-V_SMD_solvation_energy_kJ_per_mol": -161.2, "CCSD_T1_diagnostic": 0.0182, "B3LYP-D4_zero_point_energy_kJ_per_mol": 365.8, "symmetry_number": 1, "searched": {"relaxations by the learned potential": 264, "constitutions ranked by DFT": 32, "forms that DFT began to relax": 9}, "B3LYP-D4_harmonic_wavenumbers_cm⁻¹": "66 69 81 98 119 138 174 183 198 210 233 249 264 286 296 316 339 348 392 407 492 507 517 564 596 599 656 665 699 725 735 909 936 963 970 1022 1070 1113 1241 1297 1304 1317 1333 1368 1405 1437 1450 1695 1710 3080 3080 3143 3144 3507 3806 3809 3828", "B3LYP-D4_atoms_Å": "Ta 0.000 0.000 0.000; N -0.512 2.185 -0.683; C 0.129 2.456 -1.990; C 0.356 1.170 -2.770; O 0.589 1.172 -3.972; O 0.327 0.088 -2.039; C -1.979 2.380 -0.661; C -2.715 1.060 -0.847; O -1.995 0.001 -0.605; O -3.901 1.023 -1.154; H -0.095 2.807 0.013; H 1.123 2.895 -1.811; H -0.454 3.167 -2.590; H -2.268 2.764 0.328; H -2.304 3.107 -1.418; O 1.849 0.483 0.194; O -0.486 0.572 1.740; O -0.004 -1.899 0.126; H 2.494 0.632 -0.513; H -0.745 1.378 2.210; H -0.613 -2.577 -0.206", "forms_compared_with_outer_waters": {"about": "Each is from its own search, and as DFT left it. Their free energies are by ωB97M-V and the learned potential's vibrations, and are unsure by about 10 kJ/mol. ", "forms": [{"form": "[Ta(C₄H₅NO₄)(OH)₃]", "spin": "singlet", "shape": "octahedral", "donors": {"amine N of C₄H₅NO₄": 1, "carboxyl O of C₄H₅NO₄": 2, "OH": 3}, "free_energy_kJ_per_mol": 0}, {"form": "[Ta(C₄H₅NO₄)(OH)₃(H₂O)]", "spin": "singlet", "shape": "pentagonal bipyramidal", "donors": {"amine N of C₄H₅NO₄": 1, "carboxyl O of C₄H₅NO₄": 2, "OH": 3, "H₂O": 1}, "free_energy_kJ_per_mol": 9}]}, "its_clusters_with_outer_waters": [{"hydrogen_bonds_given_to_the_outer_waters": 3, "hydrogen_bonds_taken_from_them": 5, "ωB97M-V_charge_on_them_e": 0.09, "B3LYP-D4_bonds_to_the_centre_Å": {"carboxyl O of C₄H₅NO₄": [2.089, 2.113], "amine N of C₄H₅NO₄": [2.383], "OH": [1.868, 1.885, 1.925]}, "ωB97M-V_chemical_potential_less_that_with_no_outer_waters_kJ_per_mol": -8.9}], "the_first_cluster's_B3LYP-D4_atoms_Å": "Ta 0.000 0.000 0.000; N -0.090 2.186 -0.945; C 0.143 2.102 -2.400; C -0.237 0.739 -2.958; O -0.351 0.556 -4.169; O -0.370 -0.201 -2.071; C -1.362 2.824 -0.554; C -2.437 1.790 -0.262; O -2.004 0.589 -0.028; O -3.627 2.103 -0.212; H 0.678 2.712 -0.524; H 1.219 2.224 -2.595; H -0.389 2.892 -2.949; H -1.206 3.380 0.383; H -1.720 3.535 -1.312; O 1.856 0.013 -0.512; O 0.278 0.835 1.667; O -0.366 -1.780 0.434; H 2.252 -0.123 -1.439; H 0.664 1.730 1.903; H -0.146 -2.730 0.149; O 2.757 -4.383 0.830; H 3.094 -3.452 0.860; H 2.653 -4.643 1.758; O 4.946 -2.048 -1.742; H 5.827 -1.649 -1.680; H 4.570 -1.988 -0.828; O 0.314 -4.137 -0.350; H 1.202 -4.287 0.068; H -0.275 -4.865 -0.036; O 3.029 -0.356 -2.794; H 3.758 -0.964 -2.524; H 2.490 -0.856 -3.455; O -1.407 -6.107 0.488; H -1.522 -6.114 1.451; H -1.103 -7.004 0.275; O 1.422 -1.676 -4.625; H 0.947 -2.306 -4.035; H 0.784 -0.939 -4.704; O 1.476 3.153 2.038; H 1.747 3.370 2.943; H 2.296 2.840 1.583; O -0.255 -2.962 -2.829; H -0.412 -2.043 -2.530; H 0.012 -3.441 -2.015; O -5.375 0.077 0.590; H -6.248 0.493 0.640; H -4.770 0.799 0.303; O 3.625 -1.810 0.660; H 2.915 -1.221 0.321; H 4.117 -1.247 1.304; O 3.477 1.900 0.667; H 3.982 2.357 -0.023; H 2.905 1.248 0.191; O 4.823 0.080 2.275; H 5.782 0.155 2.164; H 4.443 0.808 1.728"}], "run_times": ["a search by a learned potential (OrbMol-v2, with a cheap continuum), with single points by B3LYP-D4 in C-PCM water in PySCF, 2 runs (3 to 14 atoms): 18 to 81 s each on 8 vCPUs (AMD EPYC, Intel Xeon).", "relaxation of the likeliest forms by B3LYP-D4 in C-PCM water, in PySCF, 3 runs (14 to 16 atoms): 224 to 390 s each on 8 vCPUs (AMD EPYC, Intel Xeon).", "a search by a learned potential (OrbMol-v2, with a cheap continuum), with single points and forces by B3LYP-D4 in C-PCM water in PySCF (20 atoms): 181 s on 8 vCPUs (AMD EPYC).", "relaxation of the likeliest forms by B3LYP-D4 in C-PCM water, in PySCF, 2 runs (3 to 11 atoms): 17 to 43 s each on 4 vCPUs (AMD EPYC, Intel Xeon).", "vibrations by B3LYP-D4 in C-PCM water, in PySCF, 2 runs (3 to 11 atoms): 5 to 230 s each on 4 vCPUs (AMD EPYC, Intel Xeon).", "def2-TZVPD single points in PySCF, in four functionals in SMD water, and in ωB97M-V also in C-PCM and a vacuum, 10 runs (3 to 21 atoms): 11 to 1,197 s each on 4 vCPUs (AMD EPYC, Intel Xeon).", "vibrations by B3LYP-D4 in C-PCM water, in PySCF, 4 runs (14 to 21 atoms): 143 to 539 s each on 16 vCPUs (AMD EPYC).", "a search for forms with more bound waters by a learned potential (OrbMol-v2, with a cheap continuum), with single points by B3LYP-D4 in C-PCM water in PySCF, 2 runs (17 to 24 atoms): 41 to 71 s each on 8 vCPUs (AMD EPYC).", "a search of outer waters by a learned potential (OrbMol-v2, with a cheap continuum), 9 runs (50 to 60 atoms): 566 to 1,226 s each on 32 vCPUs (AMD EPYC, Intel Xeon).", "relaxation with outer waters by B3LYP-D4 in C-PCM water, in PySCF, 13 runs (50 to 57 atoms): 409 to 1,916 s each on 16 vCPUs (AMD EPYC, Intel Xeon).", "a search of outer waters by a learned potential (OrbMol-v2, with a cheap continuum), with a closed-shell stand-in for the centre, 6 runs (50 to 60 atoms): 758 to 1,816 s each on 32 vCPUs (AMD EPYC, Intel Xeon).", "def2-TZVPD single points in PySCF, in three functionals in SMD water, 7 runs (50 to 52 atoms): 759 to 1,145 s each on 16 vCPUs (AMD EPYC, Intel Xeon).", "vibrations with outer waters by B3LYP-D4 in C-PCM water, in PySCF, 13 runs (50 to 57 atoms): 1,195 to 2,368 s each on 32 vCPUs (AMD EPYC, Intel Xeon).", "a search by a learned potential (OrbMol-v2, with a cheap continuum), with single points by B3LYP-D4 in C-PCM water in PySCF (16 atoms): 232 s on 16 vCPUs (AMD EPYC).", "a search by a learned potential (OrbMol-v2, with a cheap continuum), with single points and forces by B3LYP-D4 in C-PCM water in PySCF, 2 runs (16 to 30 atoms): 139 to 797 s each on 16 vCPUs (AMD EPYC).", "relaxation of the likeliest forms by B3LYP-D4 in C-PCM water, in PySCF (27 atoms): 838 s on 16 vCPUs (Intel Xeon).", "def2-TZVPD single points in PySCF, in four functionals in SMD water, and in ωB97M-V also in C-PCM and a vacuum, 3 runs (24 to 27 atoms): 692 to 1,016 s each on 8 vCPUs (AMD EPYC).", "def2-TZVPD single points in PySCF, in three functionals in SMD water, 2 runs (57 to 60 atoms): 1,031 to 1,155 s each on 32 vCPUs (AMD EPYC).", "relaxation with outer waters by B3LYP-D4 in C-PCM water, in PySCF, 2 runs (60 atoms): 739 to 748 s each on 32 vCPUs (AMD EPYC, Intel Xeon)."]}